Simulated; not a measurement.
{"formula": "(C4N2S6F4)(AsF6)2", "space_group": "P-1", "property": "effective masses", "method": {"name": "r²SCAN+rVV10 without spin–orbit coupling or phonons, as the bare bands' conductivity masses, averaged over each edge's carriers at 300 K", "program": "The DFT code and BoltzTraP2 26.3.1"}, "notes": ["A carrier's mass is the harmonic mean over directions.", "The distance to the next band is the least at one k-point, among the states within 0.1 eV of the edge.", "Values are capped at 50 mₑ. A heavier mass is only rough, and the interpolation's noise can make it far too light.", "Coordinates of k are in the reciprocal axes of the conventional cell."], "caution": "The crystal's structure or ground state is in some doubt; see the notes after the results.", "structure": {"cell": {"a": 6.52, "b": 7.329, "c": 9.435, "alpha": 102.79, "beta": 97.33, "gamma": 106.64}, "sites": [["C", "2i", 0.0129, 0.311, 0.3229], ["C", "2i", 0.0536, 0.6147, 0.5317], ["As", "2i", 0.4517, 0.2077, 0.7716], ["N", "2i", 0.0733, 0.6625, 0.7974], ["S", "2i", -0.0001, 0.2682, 0.0492], ["S", "2i", 0.2132, 0.1981, 0.3336], ["S", "2i", 0.2527, 0.1634, 0.1197], ["F", "2i", -0.0141, 0.7002, 0.4313], ["F", "2i", 0.2097, 0.2222, 0.8298], ["F", "2i", 0.2713, 0.6556, 0.5523], ["F", "2i", 0.2963, 0.0518, 0.6026], ["F", "2i", 0.3094, 0.8142, 0.281], ["F", "2i", 0.4248, 1.0022, 0.8424], ["F", "2i", 0.3965, 0.6402, 0.0558], ["F", "2i", 0.4737, 0.4109, 0.7031]], "relaxed_in": "r²SCAN+rVV10", "starting_structure": "a measured one from the Crystallography Open Database"}, "values": {"electron_mass_mₑ": 3.8, "electron_masses_by_direction_mₑ": {"at 24° from [011]": 1.7, "at 9° from [01−1]": 5.8, "normal to the bc plane": "over 50"}, "electron_density_of_states_mass_mₑ": 6.8, "effective_density_of_conduction_states_at_300_K_per_cm3": 4.4e+20, "conduction_bottom_at": "zone-boundary point k = (0.5, 0, −0.5)", "distance_to_the_next_conduction_band_eV": 1.5, "hole_mass_mₑ": 9.1, "hole_masses_by_direction_mₑ": {"at 2° from b": 3.2, "at 26° from [101]": "over 50", "at 5° from [10−1]": "over 50"}, "hole_density_of_states_mass_mₑ": 9.7, "effective_density_of_valence_states_at_300_K_per_cm3": 7.6e+20, "valence_top_at": "zone-boundary point k = (0.5, 0, −0.5)", "distance_to_the_next_valence_band_eV": 1.66}, "ground_state": {"method": "r²SCAN+rVV10", "program": "dft", "energy_above_hull_meV_per_atom": 122, "magnetic_order": "none"}, "notes_on_the_results": {"notes": ["Electrons, whose edge lies at the zone-boundary point k = (0.5, 0, −0.5): 1.67 mₑ at 24° from [011], 5.79 at 9° from [01−1] and 96 normal to the bc plane, with a harmonic mean of 3.83. Their density-of-states mass, with all bands and valleys, is 6.78 mₑ. At the edge's own wavevector, the next band lies 1.72 eV higher. Among the states within 0.1 eV of the edge, that vertical distance falls to about 1.50 eV.", "Holes, whose edge lies at the zone-boundary point k = (0.5, 0, −0.5): 3.19 mₑ at 2° from b, 100 at 26° from [101] and 190 at 5° from [10−1], with a harmonic mean of 9.12. Their density-of-states mass, with all bands and valleys, is 9.72 mₑ. At the edge's own wavevector, the next band lies 1.75 eV lower. Among the states within 0.1 eV of the edge, that vertical distance falls to about 1.66 eV.", "The remaining notes are on the crystal's structure and ground state.", "Its volume ends 6% smaller than in the measured structure from which it began. The calculation leaves out thermal and zero-point expansion.", "In our tests on crystals of molecules, so narrow a gap in r²SCAN+rVV10 was typically 25 to 40% narrower than HSE06's, which may itself be too narrow."], "on_the_method": {"known_error": "We have no test on crystals of molecules or on bands as narrow as its electrons' and holes', whose masses depend strongly on the functional, and whose real carriers often hop as small polarons."}}, "run_times": {"this_property": ["r²SCAN+rVV10 single point with band energies, 5 runs (30 atoms, 60 k-points): from 23 s (bands at 71 k-points) to 59 s (bands at 288 k-points) on 16 vCPUs (Intel Xeon), summing to 3.7 min.", "BoltzTraP2, band interpolation and Boltzmann transport (30 atoms, 2 bands, 497 irreducible k-points): 6 s on 4 vCPUs (AMD EPYC).", "Together these used 59 vCPU-minutes."]}}